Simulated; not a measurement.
{"material": "amorphous SiO₂/largely crystalline HfO₂ with an oxide layer of 75% Tc and 25% Na", "family": "dipole layers between amorphous silica and largely crystalline hafnia", "design": {"dopant": "Na", "codopant": "Tc", "share": 75}, "added_cations_1e14_per_cm2": {"Na": 1.81, "Tc": 5.44}, "method": "Learned potentials made this structure. NEP89 quenched the two films, and PET-MAD relaxed them, and then, with every mass set to 25 u, melted the middle of the stack at 5000 K, held it at 3200 K for 4.5 ps, cooled it to 1400 K in 9 ps and then to 100 K, and relaxed it. r²SCAN at 500 eV (PAW, Γ point, dipole correction) then relaxed it for up to 12 steps, towards 0.12 eV/Å. Atoms tagged 0 stayed where the potentials put them, and those tagged 2 moved as one body. The undoped stacks' and crystalline oxides' values were calculated beforehand in the DFT code, with the same PAW files. A threshold shift is the vacuum step of a blank, which is the same stack with a layer of HfO₂, less this stack's. In trials with Tc alone, no chain of bonds joined the silica to the hafnia in 8 of 11 cells. The shift of such a cell is that of two separate faces with the oxide between them, and not of a bonded gate stack.", "check_against_measurements": "This method missed its check: for six elements, differences between mean shifts were 0.32 V off, where 0.25 was allowed and predicting no change gives 0.44. That supports a large change's direction, and not its size. The other quantities are unchecked. No measured shift was compared for Na. No measured shift was compared for Tc.", "limits": "There is no silicon channel, gate metal or fixed charge, and the layer was put at the interface by hand. The potentials have no explicit long-range electrostatics. PET-MAD's energies favour large dipoles more than r²SCAN's do, so it probably exaggerates differences between layers. The slab's free faces can set its gap. The melt's height is fixed by an assumed volume for each oxide, which the added thickness mostly repeats.", "note": "This is one small glass. Its step scatters from glass to glass by 0.6 to 1.2 V, depending on the layer, so only the mean of many is a prediction. A state's shares are as the DFT code divides it among the atoms, and another division would give other shares.", "zero_of_the_shifts": "The blank only adds HfO₂ to HfO₂, which should shift nothing, yet its vacuum step lies 0.26 ± 0.05 V from that of the stack with no layer, for an unknown cause. So the zero of these shifts is unsure by about that much, and those from the blank were mostly more negative than the measured ones.", "r2SCAN": {"vacuum_step_hafnia_less_silica_eV": -2.605, "slab_gap_eV": 0.676, "highest_filled_state_shares": {"O": 0.98, "Si": 0.0, "Hf": 0.0, "Tc": 0.02, "Na": 0.0}, "lowest_empty_state_shares": {"O": 0.47, "Si": 0.0, "Hf": 0.02, "Tc": 0.51, "Na": 0.0}, "threshold_shift_V": 1.375, "largest_force_left_eV_per_angstrom": 1.001, "dopants": {"Na": {"effective_coordination_number": 4.82, "oxygen_bond_angstrom": 2.373, "share_of_its_oxygens_on_Si": 0.09, "share_of_its_oxygens_on_Hf": 0.45}, "Tc": {"effective_coordination_number": 3.85, "oxygen_bond_angstrom": 1.723, "share_of_its_oxygens_on_Si": 0.0, "share_of_its_oxygens_on_Hf": 0.33}}, "Si_O_Si_bridges": 48, "oxygens_on_one_Si": 0, "O_O_bonds": 0}, "structure_from_the_learned_potentials": {"cell_angstrom": [10.5, 10.5, 31.0], "elements": "O Si O O Si Si O O O O O Si O Si O Si O O Si O O O O Si Si O Si O Si O Si O O O Si Si O O Si O O O Si O Si O Si Si Si O O O Si Si O O O Si O O O O O O O Si O O O O O O O O O Hf Hf O O O O O O O O Hf O O O O O O O Hf O O O O O O Hf Hf O O O O Hf O Hf Hf O O O Hf Hf O O O O Hf O O O Hf O Hf O O O Hf Hf Hf O Hf O Hf O Hf Hf Hf Hf O O Hf O O O O O O O O O O O O Tc O Tc Tc Tc Na O Tc O Tc O O O O O O O Na", "tags": "100000110010011000101101101111001010101110010001001100001110001000001010212211122222122112221212211112211111122111121221112122222222221111221111111111111111111111111111111111", "positions_angstrom": [[8.431, 9.424, 9.452], [5.124, 1.172, 6.057], [5.323, 3.706, 8.395], [8.865, 1.651, 5.76], [7.66, 2.62, 6.279], [10.136, 1.412, 6.73], [7.769, 1.342, 12.18], [3.741, 0.414, 10.215], [8.237, 4.099, 6.026], [4.528, 6.225, 8.401], [0.299, 8.472, 12.099], [8.641, 9.618, 7.887], [7.549, 8.554, 5.035], [3.545, 0.909, 11.752], [3.101, 2.461, 11.74], [0.167, 6.698, 8.421], [8.772, 8.165, 7.185], [3.753, 8.69, 8.862], [2.836, 9.977, 9.259], [9.89, 0.076, 7.608], [9.919, 4.281, 9.992], [5.047, 0.943, 12.398], [0.75, 8.021, 7.625], [9.816, 7.36, 11.421], [1.015, 9.886, 11.673], [2.434, 0.303, 7.921], [7.333, 8.666, 10.392], [8.25, 7.81, 11.413], [2.349, 3.476, 10.751], [3.29, 4.307, 9.759], [5.025, 7.752, 8.446], [9.002, 6.321, 5.217], [6.197, 1.782, 10.116], [10.246, 2.674, 7.759], [9.288, 1.664, 11.699], [6.013, 2.256, 8.592], [10.364, 0.501, 12.039], [3.163, 4.462, 6.998], [10.317, 2.829, 9.357], [1.438, 4.462, 11.656], [6.511, 9.798, 11.156], [3.552, 1.296, 5.677], [1.809, 5.321, 6.696], [2.383, 10.453, 12.417], [9.44, 5.14, 6.245], [1.423, 5.681, 8.248], [2.34, 0.419, 6.311], [10.32, 4.47, 11.586], [8.935, 7.883, 5.576], [7.305, 10.165, 7.162], [1.456, 9.714, 10.102], [9.714, 3.13, 12.313], [4.047, 4.688, 8.39], [1.264, 8.144, 6.076], [5.156, 1.198, 7.695], [0.493, 4.634, 5.975], [6.269, 7.841, 9.495], [6.382, 0.869, 11.46], [9.315, 1.774, 10.07], [9.471, 5.82, 7.722], [0.996, 1.225, 5.905], [10.416, 8.448, 5.172], [9.826, 5.899, 12.146], [2.024, 6.709, 5.829], [6.22, 2.295, 5.567], [6.49, 9.203, 6.114], [7.465, 2.416, 7.883], [5.609, 8.139, 6.97], [10.305, 7.142, 9.894], [2.268, 9.375, 5.788], [1.347, 2.554, 9.828], [5.518, 10.246, 5.38], [4.307, 5.055, 25.915], [8.06, 6.647, 20.091], [6.791, 10.304, 24.147], [8.266, 3.304, 25.534], [9.361, 6.783, 21.756], [5.385, 8.526, 22.317], [2.578, 3.206, 20.163], [1.541, 3.301, 24.148], [4.309, 8.553, 25.911], [6.788, 3.305, 24.151], [9.514, 3.312, 23.947], [4.309, 1.554, 25.912], [0.144, 5.099, 22.251], [5.676, 5.055, 24.442], [4.266, 10.306, 23.954], [0.119, 8.557, 22.28], [8.805, 2.401, 17.126], [1.541, 6.801, 24.15], [1.867, 1.549, 25.962], [9.561, 1.556, 25.9], [5.991, 2.58, 17.619], [0.428, 5.051, 24.433], [4.521, 5.334, 12.522], [7.121, 8.555, 25.962], [1.866, 5.048, 25.963], [0.154, 1.566, 22.334], [1.738, 6.404, 16.793], [5.324, 1.555, 22.282], [9.62, 3.574, 18.588], [0.431, 8.55, 24.431], [4.263, 6.806, 23.956], [9.622, 8.024, 18.065], [8.138, 8.726, 21.618], [6.933, 8.158, 18.435], [1.424, 1.525, 20.709], [0.78, 1.938, 18.504], [6.513, 8.464, 20.463], [0.431, 1.55, 24.43], [7.122, 1.553, 25.961], [2.586, 10.394, 20.364], [7.822, 7.037, 16.296], [1.299, 8.756, 20.532], [9.094, 3.272, 21.89], [1.867, 8.552, 25.962], [6.394, 5.311, 18.349], [6.79, 6.804, 24.152], [1.544, 10.301, 24.145], [1.408, 4.973, 20.556], [0.396, 6.826, 20.366], [2.862, 1.604, 22.112], [9.56, 5.056, 25.907], [9.245, 10.402, 21.911], [9.561, 8.552, 25.902], [8.267, 6.802, 25.535], [4.261, 3.309, 23.956], [9.514, 6.805, 23.946], [7.119, 5.054, 25.965], [3.012, 3.3, 25.54], [8.268, 10.302, 25.532], [5.678, 1.553, 24.44], [9.517, 10.304, 23.946], [3.014, 10.3, 25.538], [2.855, 8.309, 21.704], [4.113, 3.25, 21.784], [1.053, 4.444, 18.472], [4.094, 6.753, 21.914], [3.013, 6.8, 25.54], [5.679, 8.554, 24.44], [4.153, 10.388, 21.787], [5.431, 5.031, 22.331], [2.897, 5.094, 21.902], [6.65, 5.035, 20.576], [9.841, 10.332, 16.699], [4.214, 7.483, 17.25], [8.138, 1.517, 21.735], [8.092, 5.058, 22.071], [3.705, 4.342, 17.676], [7.193, 0.116, 16.169], [1.854, 2.991, 16.225], [5.739, 4.56, 15.798], [5.455, 10.102, 20.273], [2.609, 6.596, 14.095], [1.892, 8.563, 18.468], [3.217, 7.593, 11.559], [2.711, 7.109, 17.941], [0.032, 10.369, 20.364], [8.274, 7.045, 17.93], [5.452, 4.169, 17.395], [2.189, 2.926, 17.862], [5.981, 8.466, 15.536], [5.331, 3.555, 20.239], [3.85, 6.836, 12.957], [9.032, 5.373, 17.978], [8.454, 0.636, 17.175], [8.08, 0.246, 18.802], [2.855, 6.238, 19.495], [5.079, 7.845, 13.671], [3.398, 1.768, 18.071], [5.421, 6.761, 20.404], [8.108, 3.599, 19.919], [0.033, 3.308, 20.465], [6.517, 1.628, 20.023]]}, "structure_after_r2SCAN": {"cell_angstrom": [10.5, 10.5, 31.0], "elements": "O Si O O Si Si O O O O O Si O Si O Si O O Si O O O O Si Si O Si O Si O Si O O O Si Si O O Si O O O Si O Si O Si Si Si O O O Si Si O O O Si O O O O O O O Si O O O O O O O O O Hf Hf O O O O O O O O Hf O O O O O O O Hf O O O O O O Hf Hf O O O O Hf O Hf Hf O O O Hf Hf O O O O Hf O O O Hf O Hf O O O Hf Hf Hf O Hf O Hf O Hf Hf Hf Hf O O Hf O O O O O O O O O O O O Tc O Tc Tc Tc Na O Tc O Tc O O O O O O O Na", "tags": "100000110010011000101101101111001010101110010001001100001110001000001010212211122222122112221212211112211111122111121221112122222222221111221111111111111111111111111111111111", "positions_angstrom": [[8.422, 9.436, 9.458], [5.124, 1.172, 6.057], [5.323, 3.706, 8.395], [8.865, 1.651, 5.76], [7.66, 2.62, 6.279], [10.136, 1.412, 6.73], [7.777, 1.363, 12.215], [3.757, 0.397, 10.204], [8.237, 4.099, 6.026], [4.528, 6.225, 8.401], [0.256, 8.508, 12.103], [8.641, 9.618, 7.887], [7.549, 8.554, 5.035], [3.543, 0.891, 11.727], [3.107, 2.437, 11.734], [0.167, 6.698, 8.421], [8.772, 8.165, 7.185], [3.753, 8.69, 8.862], [2.829, 9.969, 9.247], [9.89, 0.076, 7.608], [9.93, 4.281, 10.003], [5.059, 0.906, 12.396], [0.75, 8.021, 7.625], [9.821, 7.36, 11.416], [1.006, 9.896, 11.666], [2.434, 0.303, 7.921], [7.342, 8.663, 10.396], [8.238, 7.772, 11.404], [2.355, 3.459, 10.738], [3.286, 4.288, 9.748], [5.025, 7.752, 8.446], [9.002, 6.321, 5.217], [6.203, 1.778, 10.12], [10.246, 2.674, 7.759], [9.303, 1.688, 11.713], [6.013, 2.256, 8.592], [10.395, 0.542, 12.058], [3.163, 4.462, 6.998], [10.315, 2.83, 9.356], [1.454, 4.431, 11.668], [6.579, 9.799, 11.238], [3.552, 1.296, 5.677], [1.809, 5.321, 6.696], [2.41, 10.41, 12.411], [9.44, 5.14, 6.245], [1.423, 5.681, 8.248], [2.34, 0.419, 6.311], [10.338, 4.477, 11.589], [8.935, 7.883, 5.576], [7.305, 10.165, 7.162], [1.444, 9.749, 10.098], [9.712, 3.152, 12.335], [4.047, 4.688, 8.39], [1.264, 8.144, 6.076], [5.156, 1.198, 7.695], [0.493, 4.634, 5.975], [6.247, 7.871, 9.517], [6.416, 0.884, 11.448], [9.311, 1.786, 10.09], [9.471, 5.82, 7.722], [0.996, 1.225, 5.905], [10.416, 8.448, 5.172], [9.861, 5.908, 12.16], [2.024, 6.709, 5.829], [6.22, 2.295, 5.567], [6.49, 9.203, 6.114], [7.465, 2.416, 7.883], [5.609, 8.139, 6.97], [10.288, 7.148, 9.89], [2.268, 9.375, 5.788], [1.339, 2.543, 9.838], [5.518, 10.246, 5.38], [3.632, 5.937, 24.979], [7.412, 7.533, 19.172], [6.116, 11.186, 23.212], [7.591, 4.186, 24.599], [8.716, 7.659, 20.819], [4.729, 9.406, 21.383], [1.948, 4.076, 19.239], [0.866, 4.183, 23.213], [3.634, 9.435, 24.976], [6.113, 4.187, 23.216], [8.838, 4.195, 23.011], [3.634, 2.436, 24.976], [-0.515, 5.959, 21.302], [5.001, 5.937, 23.506], [3.591, 11.188, 23.019], [-0.531, 9.438, 21.341], [8.216, 3.283, 16.168], [0.866, 7.683, 23.215], [1.192, 2.431, 25.026], [8.886, 2.438, 24.965], [5.41, 3.458, 16.75], [-0.247, 5.933, 23.498], [4.399, 5.262, 12.219], [6.446, 9.437, 25.027], [1.191, 5.931, 25.028], [-0.506, 2.46, 21.4], [1.084, 7.292, 15.879], [4.671, 2.439, 21.34], [8.984, 4.479, 17.638], [-0.244, 9.432, 23.496], [3.588, 7.688, 23.021], [8.985, 8.939, 17.151], [7.492, 9.616, 20.676], [6.324, 9.068, 17.514], [0.79, 2.408, 19.79], [0.174, 2.784, 17.56], [5.864, 9.345, 19.531], [-0.244, 2.432, 23.495], [6.447, 2.435, 25.026], [1.955, 11.282, 19.444], [7.252, 7.899, 15.364], [0.659, 9.637, 19.587], [8.456, 4.153, 20.939], [1.192, 9.434, 25.027], [5.744, 6.214, 17.416], [6.115, 7.686, 23.217], [0.869, 11.184, 23.21], [0.776, 5.845, 19.598], [-0.254, 7.697, 19.432], [2.21, 2.489, 21.201], [8.884, 5.938, 24.972], [8.602, 11.288, 20.969], [8.886, 9.434, 24.967], [7.592, 7.684, 24.6], [3.586, 4.191, 23.021], [8.839, 7.687, 23.011], [6.444, 5.936, 25.029], [2.337, 4.182, 24.605], [7.592, 11.184, 24.597], [5.003, 2.435, 23.505], [8.842, 11.187, 23.011], [2.338, 11.182, 24.602], [2.201, 9.18, 20.767], [3.465, 4.135, 20.839], [0.441, 5.298, 17.506], [3.437, 7.632, 20.975], [2.338, 7.682, 24.605], [5.004, 9.436, 23.504], [3.511, 11.269, 20.85], [4.769, 5.919, 21.397], [2.239, 5.975, 20.962], [6.003, 5.923, 19.643], [9.242, 11.204, 15.716], [3.567, 8.342, 16.315], [7.497, 2.397, 20.774], [7.434, 5.931, 21.149], [3.092, 5.204, 16.733], [6.579, 1.007, 15.258], [1.217, 3.816, 15.262], [5.195, 5.368, 14.881], [4.82, 10.985, 19.342], [2.712, 6.562, 14.054], [1.259, 9.47, 17.553], [2.65, 7.224, 11.309], [2.067, 8.012, 17.002], [-0.594, 11.256, 19.438], [7.646, 7.954, 17.003], [4.842, 5.025, 16.469], [1.54, 3.766, 16.89], [5.769, 9.504, 14.057], [4.703, 4.437, 19.311], [3.648, 6.743, 12.621], [8.421, 6.287, 17.091], [7.873, 1.515, 16.223], [7.544, 1.151, 17.863], [2.22, 7.11, 18.548], [4.844, 8.006, 12.859], [2.795, 2.662, 17.09], [4.776, 7.642, 19.473], [7.48, 4.488, 18.981], [-0.605, 4.18, 19.501], [5.881, 2.505, 19.052]]}, "run_times": ["melt and quench of 2 cells with the learned potential PET-MAD, 64 runs (174 atoms): 2,402 to 5,936 s each on 4 vCPUs (AMD EPYC, Intel Xeon).", "r²SCAN relaxation, 128 runs (174 atoms): 200 to 1,229 s each on 16 vCPUs (AMD EPYC, Intel Xeon).", "HSE06 single point, 3 runs (174 atoms): 1,116 to 1,695 s each on 16 vCPUs (Intel Xeon)."]}